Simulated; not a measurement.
{"formula": "La6AgAu5", "space_group": "Immm", "property": "orbital make-up of the electronic states", "method": {"name": "r²SCAN, with Löwdin's projections of the states", "program": "our DFT code", "known_error": "In our tests on 61 crystals, our DFT code and VASP agreed within 0.05 eV on a centre and 1 point on a share nine times in ten, but another choice of orbitals often changes a share by 10 to 60% of itself, and typically moves a centre by 0.1 eV, or by 0.3 for an early metal's d and 0.7 for a metal's p."}, "notes": ["Our DFT code projects the states on free atoms' orbitals, made orthogonal by Löwdin's method, and our own script averages over energy, so counts and shares are approximate.", "A shell's centre is the mean energy of the middle 80% of its filled states, over all its element's atoms, and its marks are the means around their 10% and 90% points. Its count includes its share of the bonds, so a formally empty shell has one too.", "Energies are from the Fermi level, and states are counted down to −12 eV, or −17 for La 5d. A shell may have gaps between its marks, so its centre is a mean and needn't be a level. Weight in a distant band can pull a mark far out, and the centre too.", "Densities of states are of both spins, and are converged to about 5%, except beside narrow peaks and in dips. Those at the Fermi level are averaged over about 0.1 eV, so beside a steep edge they take in its tail.", "The rest of the states lies in shells that aren't named, such as most elements' outer s, or in no orbital, as between the atoms. Most metals' empty p shells aren't projected on, so their neighbours' counts and shares take in part of that weight.", "The d shell of La is wide enough to take in part of the neighbours' states, so its weight in the filled states and at the Fermi level can be too high.", "The f shell of La is empty in the free atom, so its count is mixed in from other states, and its weight in the filled states and at the Fermi level depends much on the projection.", "These states are calculated without spin–orbit coupling, which would split Au 5d."], "values": {"filled_shells": {"La 5d": {"electrons_per_atom": 2.2, "centre_eV": -2.28, "lower_mark_eV": -5.3, "upper_mark_eV": -0.2}, "La 4f": {"electrons_per_atom": 0.2, "centre_eV": -1.99, "lower_mark_eV": -5.1, "upper_mark_eV": -0.1}, "Ag 4d": {"electrons_per_atom": 9.7, "centre_eV": -5.05, "lower_mark_eV": -5.4, "upper_mark_eV": -4.4}, "Au 5d": {"electrons_per_atom": 9.5, "centre_eV": -4.86, "lower_mark_eV": -5.3, "upper_mark_eV": -4.2}}, "states_at_the_fermi_level_per_eV_per_atom": 0.79, "mean_states_per_eV_per_atom_in_ranges_from_the_fermi_level": {"−1.5 to 0 eV": 0.61, "−0.3 to 0 eV": 0.77, "0 to 0.3 eV": 0.86, "0 to 1.5 eV": 1.37}, "shares_at_the_fermi_level_percent": {"La 5d": 65, "La 4f": 8, "Au 5d": 5, "Ag 4d": 1, "the rest": 21}, "states_at_the_fermi_level_per_eV_per_atom_of_its_element": {"La 5d": 1.02, "La 4f": 0.13, "Ag 4d": 0.067, "Au 5d": 0.091}}, "structure": {"cell": {"a": 5.32, "b": 7.563, "c": 16.092}, "sites": [["La", "4g", 0, 0.2568, 0], ["La", "8l", 0, 0.2476, 0.3307], ["Ag", "2b", 0, 0.5, 0.5], ["Au", "2c", 0.5, 0.5, 0], ["Au", "4i", 0, 0, 0.1551], ["Au", "4j", 0.5, 0, 0.3312]], "relaxed_in": "r²SCAN", "starting_structure": "a calculated one from the Alexandria database"}, "ground_state": {"method": "r²SCAN", "program": "our DFT code", "energy_above_hull_meV_per_atom": 50, "magnetic_order": "none"}, "notes_on_the_results": {"notes": ["Within 1.5 eV of the Fermi level the density of states, per eV and atom and averaged over about 0.1 eV, is highest (3.15) at the upper end of that range. Within 1.5 eV of the Fermi level it is lowest (0.25) at the lower end of that range."]}, "run_times": {"this_property": ["Our DFT code, r²SCAN single point with density of states (12 atoms, 7×7×7 k-mesh, 13×13×13 k-mesh for the density of states): 82 s on 16 vCPUs (AMD EPYC)."]}}